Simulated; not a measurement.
{"formula": "Ca2InAlO5", "space_group": "Cmc2_1", "property": "Raman spectrum", "method": {"name": "harmonic modes at Γ, from force constants, Born charges and Raman tensors by perturbation theory in r²SCAN, with Placzek's formula for a powder's areas at 532 nm and 300 K, off resonance", "program": "The DFT code, with our own scripts for the modes, their symmetries and their areas", "known_error": "In our tests on 40 insulators, half of 110 measured Raman lines were met within 1.4%, and nine in ten within 7%; the line of largest area was the one that is measured strongest in 8 of 10 crystals (whose spectra we took from memory), and no efficiency was set against a measured one."}, "notes": ["Strongest means of largest area. Widths aren't calculated, and a narrow line may stand taller.", "Only a few kinds of bond are examined in naming a mode's motion, so it may also stretch others.", "Polar modes are given at their transverse frequencies, with only the Raman area that is scattered within about 15 cm⁻¹ of those. Their longitudinal and oblique waves scatter at other frequencies, and are left out of the lines, the total and the shares.", "Stability away from Γ wasn't calculated.", "The remaining notes are on the crystal's structure and ground state.", "The gap in r²SCAN is typically 20 to 30% too narrow, by our tests."], "caution": "Some of these results are doubtful; see the notes after them.", "values": {"lines_allowed_by_symmetry": 51, "strongest_line_cm-1": 478, "strongest_line_percent_of_area": 18, "strongest_line_efficiency_1e-9_per_cm_per_sr": 29, "total_efficiency_1e-9_per_cm_per_sr": 160, "lines": [{"frequency_cm-1": 81, "symmetry": "A2", "area_percent_of_strongest": 1, "kinetic_energy_and_motion": "In 65%, O 19%"}, {"frequency_cm-1": 85, "symmetry": "A1", "area_percent_of_strongest": 27, "kinetic_energy_and_motion": "Ca 48%, In 19%, Al 17%"}, {"frequency_cm-1": 94, "symmetry": "A1", "area_percent_of_strongest": 7, "kinetic_energy_and_motion": "In 57%, O 20%"}, {"frequency_cm-1": 120, "symmetry": "A2", "area_percent_of_strongest": 1, "kinetic_energy_and_motion": "Ca 81%, O 15%"}, {"frequency_cm-1": 125, "symmetry": "B1", "area_percent_of_strongest": 4, "kinetic_energy_and_motion": "Ca 49%, In 35%"}, {"frequency_cm-1": 126, "symmetry": "B2", "area_percent_of_strongest": 9, "kinetic_energy_and_motion": "In 79%"}, {"frequency_cm-1": 155, "symmetry": "A2", "area_percent_of_strongest": 15, "kinetic_energy_and_motion": "Ca 83%"}, {"frequency_cm-1": 158, "symmetry": "B1", "area_percent_of_strongest": 2, "kinetic_energy_and_motion": "Ca 94%"}, {"frequency_cm-1": 163, "symmetry": "A1", "area_percent_of_strongest": 2, "kinetic_energy_and_motion": "Ca 75%, O 16%"}, {"frequency_cm-1": 169, "symmetry": "B2", "area_percent_of_strongest": 3, "kinetic_energy_and_motion": "Ca 73%"}, {"frequency_cm-1": 208, "symmetry": "B2", "area_percent_of_strongest": "<1", "kinetic_energy_and_motion": "Ca 55%, In 26%, O 18%"}, {"frequency_cm-1": 211, "symmetry": "A2", "area_percent_of_strongest": 5, "kinetic_energy_and_motion": "O 58%, Al 24%"}, {"frequency_cm-1": 216, "symmetry": "B1", "area_percent_of_strongest": 2, "kinetic_energy_and_motion": "O 55%, Al 20%"}, {"frequency_cm-1": 228, "symmetry": "A1", "area_percent_of_strongest": 7, "kinetic_energy_and_motion": "Ca 55%, O 30%"}, {"frequency_cm-1": 229, "symmetry": "B2", "area_percent_of_strongest": 3, "kinetic_energy_and_motion": "Ca 39%, O 29%, Al 29%"}, {"frequency_cm-1": 239, "symmetry": "A1", "area_percent_of_strongest": 3, "kinetic_energy_and_motion": "O 78%, Ca 18%"}, {"frequency_cm-1": 240, "symmetry": "B2", "area_percent_of_strongest": 2, "kinetic_energy_and_motion": "Ca 67%, Al 20%"}, {"frequency_cm-1": 262, "symmetry": "A1", "area_percent_of_strongest": 1, "kinetic_energy_and_motion": "Ca 41%, O 30%, In 21%"}, {"frequency_cm-1": 272, "symmetry": "B2", "area_percent_of_strongest": 1, "kinetic_energy_and_motion": "Ca 42%, O 35%, Al 16%"}, {"frequency_cm-1": 281, "symmetry": "B1", "area_percent_of_strongest": 1, "kinetic_energy_and_motion": "O 80%"}, {"frequency_cm-1": 286, "symmetry": "B2", "area_percent_of_strongest": 1, "kinetic_energy_and_motion": "O 61%, Ca 17%"}, {"frequency_cm-1": 287, "symmetry": "A2", "area_percent_of_strongest": 12, "kinetic_energy_and_motion": "O 76%"}, {"frequency_cm-1": 291, "symmetry": "A1", "area_percent_of_strongest": 39, "kinetic_energy_and_motion": "O 55%, Ca 32%"}, {"frequency_cm-1": 310, "symmetry": "A2", "area_percent_of_strongest": "<1", "kinetic_energy_and_motion": "O 94%"}, {"frequency_cm-1": 314, "symmetry": "B2", "area_percent_of_strongest": 5, "kinetic_energy_and_motion": "O 71%, Ca 21%"}, {"frequency_cm-1": 324, "symmetry": "A1", "area_percent_of_strongest": 34, "kinetic_energy_and_motion": "Ca 41%, O 31%, Al 27%"}, {"frequency_cm-1": 329, "symmetry": "B1", "area_percent_of_strongest": 3, "kinetic_energy_and_motion": "O 89%"}, {"frequency_cm-1": 331, "symmetry": "A1", "area_percent_of_strongest": 4, "kinetic_energy_and_motion": "O 44%, Ca 25%, In 22%"}, {"frequency_cm-1": 331, "symmetry": "B2", "area_percent_of_strongest": 3, "kinetic_energy_and_motion": "O 46%, Al 26%, Ca 19%"}, {"frequency_cm-1": 350, "symmetry": "B1", "area_percent_of_strongest": 3, "kinetic_energy_and_motion": "O 83%"}, {"frequency_cm-1": 351, "symmetry": "A2", "area_percent_of_strongest": 11, "kinetic_energy_and_motion": "O 80%"}, {"frequency_cm-1": 359, "symmetry": "A1", "area_percent_of_strongest": 8, "kinetic_energy_and_motion": "O 80%"}, {"frequency_cm-1": 373, "symmetry": "A1", "area_percent_of_strongest": 11, "kinetic_energy_and_motion": "O 65%"}, {"frequency_cm-1": 381, "symmetry": "B2", "area_percent_of_strongest": 29, "kinetic_energy_and_motion": "O 83%"}, {"frequency_cm-1": 419, "symmetry": "B1", "area_percent_of_strongest": "<1", "kinetic_energy_and_motion": "O 82%"}, {"frequency_cm-1": 421, "symmetry": "B2", "area_percent_of_strongest": 3, "kinetic_energy_and_motion": "O 96%"}, {"frequency_cm-1": 424, "symmetry": "A2", "area_percent_of_strongest": "<1", "kinetic_energy_and_motion": "O 83%"}, {"frequency_cm-1": 461, "symmetry": "B2", "area_percent_of_strongest": 6, "kinetic_energy_and_motion": "O 78%"}, {"frequency_cm-1": 478, "symmetry": "A1", "area_percent_of_strongest": 100, "kinetic_energy_and_motion": "O 88%"}, {"frequency_cm-1": 489, "symmetry": "B2", "area_percent_of_strongest": 8, "kinetic_energy_and_motion": "O 93%"}, {"frequency_cm-1": 498, "symmetry": "A1", "area_percent_of_strongest": 6, "kinetic_energy_and_motion": "O 95%"}, {"frequency_cm-1": 518, "symmetry": "A1", "area_percent_of_strongest": 58, "kinetic_energy_and_motion": "O 96%"}, {"frequency_cm-1": 545, "symmetry": "A1", "area_percent_of_strongest": 2, "kinetic_energy_and_motion": "O 79%, Al 18%"}, {"frequency_cm-1": 552, "symmetry": "B2", "area_percent_of_strongest": 3, "kinetic_energy_and_motion": "O 88%"}, {"frequency_cm-1": 576, "symmetry": "B2", "area_percent_of_strongest": 3, "kinetic_energy_and_motion": "O 87%"}, {"frequency_cm-1": 628, "symmetry": "A1", "area_percent_of_strongest": 81, "kinetic_energy_and_motion": "O 93%"}, {"frequency_cm-1": 630, "symmetry": "B2", "area_percent_of_strongest": 23, "kinetic_energy_and_motion": "O 95%"}, {"frequency_cm-1": 692, "symmetry": "A2", "area_percent_of_strongest": "<1", "kinetic_energy_and_motion": "O 69%, Al 31%; stretches Al–O"}, {"frequency_cm-1": 692, "symmetry": "B1", "area_percent_of_strongest": 1, "kinetic_energy_and_motion": "O 69%, Al 31%; stretches Al–O"}, {"frequency_cm-1": 710, "symmetry": "A1", "area_percent_of_strongest": 6, "kinetic_energy_and_motion": "O 60%, Al 40%; stretches Al–O"}, {"frequency_cm-1": 781, "symmetry": "B2", "area_percent_of_strongest": "<1", "kinetic_energy_and_motion": "O 56%, Al 43%; stretches Al–O"}], "optical_modes_by_where_symmetry_allows_them": {"Raman": "9A2", "Raman and infrared": "17A1 + 8B1 + 17B2"}, "mean_electronic_permittivity": 3.61}, "structure": {"cell": {"a": 3.238, "b": 12.924, "c": 10.395}, "sites": [["Ca", "4a", 0, 0.094, 0], ["Ca", "4a", 0, 0.1472, 0.372], ["In", "4a", 0, 0.2156, 0.6545], ["Al", "4a", 0, 0.4749, 0.2334], ["O", "4a", 0, 0.0447, 0.6563], ["O", "4a", 0, 0.2748, 0.0123], ["O", "4a", 0, 0.3232, 0.2845], ["O", "4a", 0, 0.3802, 0.6815], ["O", "4a", 0, 0.49, 0.8981]], "relaxed_in": "r²SCAN", "starting_structure": "a calculated one from the Alexandria database"}, "ground_state": {"method": "r²SCAN", "program": "dft", "energy_above_hull_meV_per_atom": 56, "magnetic_order": "none"}, "notes_on_the_results": {"notes": ["The line at 628 cm⁻¹ is 81% as strong as the strongest, so a small error could make them change places.", "In the vibration at 478 cm⁻¹, with the largest move of an atom taken as 0.1 Å, the first-order changes of length include −0.04 to +0.05 Å for Al–O (1.77 to 2.03 Å long, and changing most at 1.95), −0.06 to +0.06 Å for In–O (2.15 to 2.21 Å long, and changing most at 2.20) and −0.03 to +0.06 Å for Ca–O (2.34 to 2.58 Å long, and changing most at 2.40).", "For the three strongest lines, the sites with at least 15% of the kinetic energy are: O2 (44%) and O1 (23%) in the A1 line at 478 cm⁻¹; O4 (54%) and O1 (29%) in the A1 line at 628 cm⁻¹; O5 (35%), O3 (21%), O1 (17%) and O4 (15%) in the A1 line at 518 cm⁻¹. An element's sites are numbered in the structure's order."]}, "run_times": {"this_property": ["r²SCAN DFPT Γ-point phonons, permittivity and Born charges with their ground state (18 atoms, 81 k-points, further k-points of its own for the field's response): 53 s on 16 vCPUs (Intel Xeon).", "r²SCAN DFPT Raman tensors and χ⁽²⁾ with their ground state (18 atoms, 50 k-points, 147-point k-mesh for the density and further k-points of its own for the field's response): 2.3 min on 16 vCPUs (Intel Xeon).", "Together these used 51 vCPU-minutes."]}}